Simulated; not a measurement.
{"formula": "BaTaV2O8", "space_group": "P1", "property": "electric field gradients and quadrupole couplings", "method": {"name": "r²SCAN+U (U = 1 eV on V)", "program": "dft", "known_error": "In our tests on 74 crystals, none a known magnet or with a U, 83 quadrupole couplings lay typically 10% from the measured ones, but small ones can be far off, and in four salts with nearly degenerate d orbitals Fe's Mössbauer splittings were mostly 1.6 to 3 times too large."}, "notes": ["The gradients are for atoms at rest. Vzz is the tensor's principal value of largest size. A coupling is the size of eQVzz/h, for the isotope's tabulated quadrupole moment Q (Stone, IAEA, INDC(NDS)-0833, 2021). A site's number counts its element's sites in the structure's order.", "Spin–orbit coupling is left out, which can move the gradients at and beside Ta. In our tests it moved some heavy elements' by next to nothing, and Bi's in Bi₂Se₃ by over half.", "The gradients are those of the magnetic state, whose order, uneven filling of the orbitals or slight distortion can give a site a gradient or an asymmetry that the structure's symmetry forbids. Where it makes a site's atoms differ, the largest is given. An NQR line leaves out the hyperfine field of that order, which would split it.", "The remaining notes are on the crystal's structure and ground state.", "r²SCAN+U can choose the wrong magnetic order, or give one to a crystal that really has none.", "A U can give moments to a compound with one d electron that really has none, as it does the metal SrVO₃, and VO₂, whose ions really pair.", "With a U, an order of the d orbitals can distort a crystal far more than it really does."], "caution": "Some of these results are doubtful; see the notes after them.", "structure": {"cell": {"a": 5.544, "b": 5.61, "c": 7.212, "alpha": 89.59, "beta": 89.69, "gamma": 60.72}, "sites": [["Ba", "1a", 0, 0, 0], ["Ta", "1a", 0.9936, 0.9808, 0.4941], ["V", "1a", 0.3281, 0.3193, 0.2486], ["V", "1a", 0.6627, 0.6399, 0.7483], ["O", "1a", 0.1577, 0.1375, 0.3424], ["O", "1a", 0.1598, 0.6586, 0.3387], ["O", "1a", 0.3214, 0.8174, 0.6763], ["O", "1a", 0.3298, 0.278, 0.0215], ["O", "1a", 0.6605, 0.6214, 0.9756], ["O", "1a", 0.6774, 0.123, 0.3401], ["O", "1a", 0.8305, 0.303, 0.6701], ["O", "1a", 0.8384, 0.8119, 0.6832]], "relaxed_in": "r²SCAN+U (U = 1 eV on V)", "starting_structure": "a calculated one from the Alexandria database"}, "values": {"sites": {"Ba": {"Vzz_1e21_V_per_m2": -12.7, "asymmetry": 0.28, "isotope": "137Ba", "quadrupole_coupling_size_MHz": 72.5, "highest_NQR_line_MHz": 36.7}, "Ta": {"Vzz_1e21_V_per_m2": -9.02, "asymmetry": 0.67, "isotope": "181Ta", "quadrupole_coupling_size_MHz": 691, "highest_NQR_line_MHz": 141}, "V1": {"Vzz_1e21_V_per_m2": -5.54, "asymmetry": 0.54, "Vzz_axis": "at 73° to its shortest bond (to O)", "isotope": "51V", "quadrupole_coupling_size_MHz": 6.97, "highest_NQR_line_MHz": 1.45}, "V2": {"Vzz_1e21_V_per_m2": 1.22, "asymmetry": 0.93, "Vzz_axis": "at 43° to its shortest bond (to O)", "isotope": "51V", "quadrupole_coupling_size_MHz": 1.54, "highest_NQR_line_MHz": 0.298}, "O1": {"Vzz_1e21_V_per_m2": 3.01, "asymmetry": 0.63, "isotope": "17O", "quadrupole_coupling_size_MHz": 1.86, "highest_NQR_line_MHz": 0.524}, "O2": {"Vzz_1e21_V_per_m2": 2.23, "asymmetry": 0.34, "isotope": "17O", "quadrupole_coupling_size_MHz": 1.38, "highest_NQR_line_MHz": 0.406}, "O3": {"Vzz_1e21_V_per_m2": 3.5, "asymmetry": 0.39, "isotope": "17O", "quadrupole_coupling_size_MHz": 2.17, "highest_NQR_line_MHz": 0.632}, "O4": {"Vzz_1e21_V_per_m2": 1.96, "asymmetry": 0.25, "isotope": "17O", "quadrupole_coupling_size_MHz": 1.21, "highest_NQR_line_MHz": 0.359}, "O5": {"Vzz_1e21_V_per_m2": 0.59, "asymmetry": 0.61, "isotope": "17O", "quadrupole_coupling_size_MHz": 0.363, "highest_NQR_line_MHz": 0.103}, "O6": {"Vzz_1e21_V_per_m2": 2.67, "asymmetry": 0.59, "isotope": "17O", "quadrupole_coupling_size_MHz": 1.65, "highest_NQR_line_MHz": 0.468}, "O7": {"Vzz_1e21_V_per_m2": 3.56, "asymmetry": 0.24, "isotope": "17O", "quadrupole_coupling_size_MHz": 2.2, "highest_NQR_line_MHz": 0.654}, "O8": {"Vzz_1e21_V_per_m2": 3.51, "asymmetry": 0.31, "isotope": "17O", "quadrupole_coupling_size_MHz": 2.17, "highest_NQR_line_MHz": 0.64}}}, "ground_state": {"method": "r²SCAN+U", "program": "dft", "energy_above_hull_meV_per_atom": 70, "magnetic_order": "antiferromagnetic", "kind_of_order_is_decided_in_this_method": false}, "notes_on_the_results": {"notes": ["By Löwdin's projections, V1's d orbitals hold 3.27 electrons, and dxy + dx²−y² − (dxz + dyz)/2 − dz² is −0.29, with z along the axis of Vzz; V2's d orbitals hold 3.23 electrons, and dxy + dx²−y² − (dxz + dyz)/2 − dz² is −0.01, with z along the axis of Vzz. These counts move charge from anions to cations, so they compare only between sites with like neighbours, and to about 0.03 electron. A positive imbalance makes Vzz more positive, but uneven p orbitals, which aren't counted, often outweigh it.", "Where the asymmetry is near 1, Vzz's sign and axis say little.", "The remaining notes are on the crystal's structure and ground state.", "The crystal's relaxation began in space group P-3m1 with 12 atoms in the primitive cell, and didn't keep that symmetry.", "Against the structure on which the magnetic orders were first compared, the lowest one's relaxation strains the crystal by up to 1.3% and shifts atoms by up to 0.20 Å.", "The electrons with a U may settle in several states, and this is the lowest that a search found in this cell."]}, "run_times": {"this_property": ["r²SCAN+U single point with electric field gradients (24 atoms, 240 k-points, spin-polarised): 3.6 min on 16 vCPUs (AMD EPYC).", "r²SCAN+U single point (24 atoms, 240 k-points, spin-polarised): 3.9 min on 16 vCPUs (AMD EPYC).", "Together these used 2.0 vCPU-hours."]}}